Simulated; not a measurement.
{"formula": "PtCrO2", "space_group": "R-3m", "property": "Bader charges", "method": {"name": "r²SCAN+U (U = 1 eV on Cr), with Bader's analysis of the density", "program": "our DFT code", "known_error": "In our tests on over 100 crystals, our DFT code's and VASP's mean charges of an element differed by 0.01 e in the median, and by about 0.3 e at most, in perchlorates, where our DFT code's match a calculation with all the electrons."}, "notes": ["A Bader charge is not an oxidation state: in a salt it's usually smaller, and in an alloy it also counts how the atoms share the space.", "Our own script averages the atoms' charges, and gives any maximum of the density on a bond between two like atoms of a non-metal or metalloid to those atoms.", "Electrons between the atoms, as in an electride, count as an atom's unless the density has a maximum there.", "The values leave out spin–orbit coupling.", "The remaining notes are on the crystal's structure and ground state.", "A non-collinear magnetic order, of which none was calculated, may be lower.", "r²SCAN+U can choose the wrong magnetic order, or give one to a crystal that really has none."], "caution": "The crystal's structure or ground state is in some doubt; see the notes after the results.", "values": {"mean_charges_e": {"Pt": 0.47, "Cr": 1.84, "O": -1.16}, "mean_basin_volumes_Å3": {"Pt": 17.4, "Cr": 7.4, "O": 9.9}}, "structure": {"cell": {"a": 2.911, "c": 18.249}, "sites": [["Pt", "3a", 0, 0, 0], ["Cr", "3b", 0, 0, 0.5], ["O", "6c", 0, 0, 0.1103]], "relaxed_in": "r²SCAN+U (U = 1 eV on Cr)", "starting_structure": "a calculated one from the Materials Project"}, "ground_state": {"method": "r²SCAN+U", "program": "our DFT code", "energy_above_hull_meV_per_atom": 0, "magnetic_order": "antiferromagnetic"}, "notes_on_the_results": {"notes": ["The remaining notes are on the crystal's structure and ground state.", "In its magnetic order, a distortion strains the crystal by up to 0.4% and shifts atoms by up to 0.02 Å, which is averaged out in the structure that is given.", "The crystal comes out as a metal with its U, which suits insulators: a U favours moments, and an order of charges or orbitals that would open a gap can be missed."]}, "run_times": {"this_property": ["Our DFT code, r²SCAN+U single point with Bader charges (16 atoms, 1,568 k-points, spin-polarised): 3.6 min on 16 vCPUs (Intel Xeon)."]}}